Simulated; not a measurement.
{"formula": "LiSrIrH6", "space_group": "F-43m", "property": "effective masses", "method": {"name": "r²SCAN without spin–orbit coupling or phonons, as the bare bands' conductivity masses, averaged over each edge's carriers at 300 K", "program": "The DFT code and BoltzTraP2 26.3.1"}, "notes": ["The distance to the next band is the least at one k-point, among the states within 0.1 eV of the edge.", "Spin–orbit coupling on its heavy atoms can change the masses markedly.", "The remaining notes are on the crystal's structure and ground state.", "The gap in r²SCAN is typically 20 to 30% too narrow, by our tests.", "With spin–orbit coupling a gap in r²SCAN is usually too narrow, so it needn't be nearer the real one than the gap without."], "caution": "Some of these results are doubtful; see the notes after them.", "values": {"electron_mass_mₑ": 0.53, "electron_density_of_states_mass_mₑ": 1.1, "effective_density_of_conduction_states_at_300_K_per_cm3": 2.9e+19, "conduction_bottom_at": "X", "distance_to_the_next_conduction_band_eV": 3.03, "hole_mass_mₑ": 18, "hole_density_of_states_mass_mₑ": 47, "effective_density_of_valence_states_at_300_K_per_cm3": 8.2e+21, "valence_top_at": "W", "distance_to_the_next_valence_band_eV": 0.0}, "structure": {"cell": {"a": 7.313}, "sites": [["Li", "4a", 0, 0, 0], ["Sr", "4b", 0.5, 0.5, 0.5], ["Ir", "4c", 0.25, 0.25, 0.25], ["H", "24g", 0.0219, 0.25, 0.25]], "relaxed_in": "r²SCAN", "starting_structure": "a calculated one, made by putting other elements into a structure from the Materials Project or the Crystallography Open Database and relaxing it with the learned potential PET-OMat"}, "ground_state": {"method": "r²SCAN", "program": "dft", "energy_above_hull_meV_per_atom": 0, "magnetic_order": "none"}, "notes_on_the_results": {"notes": ["The valence band comes within 0.02 eV of its top at X too."], "on_the_method": {"known_error": "We have no test on bands as narrow as its holes', whose masses depend strongly on the functional, and whose real carriers often hop as small polarons."}}, "run_times": {"this_property": ["r²SCAN single point with band energies, 3 runs (9 atoms, 5×5×5 k-mesh): from 6 s (bands at 29 k-points) to 11 s (bands at 76 k-points) on 4 vCPUs (Intel Xeon), summing to 25 s.", "r²SCAN single point with band energies, 2 runs (9 atoms, 5×5×5 k-mesh, bands at 320 k-points): 3 to 5 s each on 16 vCPUs (AMD EPYC).", "BoltzTraP2, band interpolation and Boltzmann transport (9 atoms, 6 bands, 194 irreducible k-points): 10 s on 4 vCPUs (AMD EPYC).", "Together these used 4.5 vCPU-minutes."]}}